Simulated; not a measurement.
{"formula": "BaC2O2N2", "space_group": "R-3c", "property": "electric field gradients and quadrupole couplings", "method": {"name": "r²SCAN", "program": "dft", "known_error": "In our tests on 74 crystals, 83 quadrupole couplings of various elements lay typically 10% from the measured ones, and within 25% four times in five, though small ones can be far off."}, "notes": ["The gradients are for atoms at rest. Vzz is the tensor's principal value of largest size. A coupling is the size of eQVzz/h, for the isotope's tabulated quadrupole moment Q (Stone, IAEA, INDC(NDS)-0833, 2021). A site's number counts its element's sites in the structure's order.", "The remaining notes are on the crystal's structure and ground state.", "The gap in r²SCAN is typically 20 to 30% too narrow, by our tests."], "caution": "Some of these results are doubtful; see the notes after them.", "values": {"sites": {"Ba1": {"Vzz_1e21_V_per_m2": -20.4, "asymmetry": 0.0, "isotope": "137Ba", "quadrupole_coupling_size_MHz": 117, "highest_NQR_line_MHz": 58.3}, "Ba2": {"Vzz_1e21_V_per_m2": 11.4, "asymmetry": 0.0, "isotope": "137Ba", "quadrupole_coupling_size_MHz": 65.3, "highest_NQR_line_MHz": 32.6}, "C": {"Vzz_1e21_V_per_m2": 3.12, "asymmetry": 0.16}, "O": {"Vzz_1e21_V_per_m2": 11.9, "asymmetry": 0.98, "isotope": "17O", "quadrupole_coupling_size_MHz": 7.35, "highest_NQR_line_MHz": 1.95}, "N": {"Vzz_1e21_V_per_m2": -5.43, "asymmetry": 0.9, "Vzz_axis": "at right angles to c", "isotope": "14N", "quadrupole_coupling_size_MHz": 2.68, "highest_NQR_line_MHz": 2.61}}}, "structure": {"cell": {"a": 7.101, "c": 40.674}, "sites": [["Ba", "6a", 0, 0, 0.25], ["Ba", "12c", 0, 0, 0.1498], ["C", "36f", 0.038, 0.2023, 0.4621], ["O", "36f", 0.0068, 0.2685, 0.703], ["N", "36f", 0.0391, 0.2107, 0.5385]], "relaxed_in": "r²SCAN", "starting_structure": "a calculated one from the Materials Project"}, "ground_state": {"method": "r²SCAN", "program": "dft", "energy_above_hull_meV_per_atom": 0, "magnetic_order": "none"}, "notes_on_the_results": {"notes": ["By Löwdin's projections, N's p orbital along the axis of Vzz holds 1.53 electrons, and the two across it 1.25 each on average. These counts move charge from anions to cations, so they compare only between sites with like neighbours, and to about 0.03 electron. In our tests such counts followed large changes of a gradient, but not always those of about 10%.", "Where the asymmetry is near 1, Vzz's sign and axis say little.", "The remaining notes are on the crystal's structure and ground state.", "An estimate puts this formula's other structure higher. It rests on a stored DFT result in the DFT code's r²SCAN+rVV10, shifted by a fit to the scale of the DFT code's r²SCAN. Only the shift depends on a structure that a learned potential relaxed."]}, "run_times": {"this_property": ["r²SCAN single point with electric field gradients (42 atoms, 81 k-points): 9 s on 16 vCPUs (AMD EPYC).", "r²SCAN single point (42 atoms, 81 k-points): 14 s on 16 vCPUs (AMD EPYC).", "Together these used 6.1 vCPU-minutes."]}}